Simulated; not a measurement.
{"formula": "KNaAgSb", "space_group": "P2_1/m", "property": "spin–orbit splittings at the band edges", "method": {"name": "r²SCAN with spin–orbit coupling", "program": "dft", "known_error": "In our tests on 11 semiconductors with no atom heavier than tellurium, r²SCAN's split-off energies were typically 5% under the measured ones (in Carrier and Wei, arXiv:cond-mat/0403409), while its gaps are usually too narrow, and its spin splittings have had only one test against measurement (Sakano et al., arXiv:1205.3005)."}, "notes": ["The bands, and so the gap, were made self-consistent with spin–orbit coupling, with no atom moved.", "The crystal has an inversion, which with time reversal keeps every level twofold, so no band's spins are split.", "Coordinates of k are in the reciprocal axes of the conventional cell.", "The remaining notes are on the crystal's structure and ground state.", "Without spin–orbit coupling, a narrow gap in r²SCAN+rVV10 of a compound of Sb, Te, Hg or Tl can be too wide as well as too narrow."], "structure": {"cell": {"a": 5.949, "b": 5.846, "c": 6.93, "beta": 102.46}, "sites": [["K", "2e", 0.4386, 0.25, 0.82], ["Na", "2e", 0.814, 0.25, 0.4987], ["Ag", "2a", 0, 0, 0], ["Sb", "2e", 0.2503, 0.25, 0.2969]], "relaxed_in": "r²SCAN+rVV10", "starting_structure": "a calculated one from the Open Quantum Materials Database"}, "values": {"r²SCAN_gap_without_the_coupling_eV": 1.15, "r²SCAN_gap_with_the_coupling_eV": 1.07, "valence_top_at": "zone-boundary point k = (0, 0, 0.5)", "conduction_bottom_at": "Γ", "valence_spin_splitting_meV": 0, "valence_spin_splitting_coefficient_α_eV_Å": 0, "conduction_spin_splitting_meV": 0, "conduction_spin_splitting_coefficient_α_eV_Å": 0}, "ground_state": {"method": "r²SCAN+rVV10", "program": "dft", "energy_above_hull_meV_per_atom": 5, "magnetic_order": "none"}, "notes_on_the_results": {"notes": ["Without the coupling, neither edge is a threefold level that lies clear of the other bands, so no split-off energy is given."]}, "run_times": {"this_property": ["r²SCAN single point, 2 runs (8 atoms): 6 s (40 k-points) and 9 s (160 k-points) on 4 vCPUs (AMD EPYC).", "r²SCAN single point with band energies, 5 runs (8 atoms, 40 k-points): from 6 s (bands at 20 k-points) to 10 s (bands at 53 k-points) on 4 vCPUs (AMD EPYC), summing to 38 s.", "r²SCAN+SOC single point with band energies (8 atoms, 40 k-points, with a search for the band edges over many further k-points): 11 s on 16 vCPUs (AMD EPYC).", "Together these used 6.5 vCPU-minutes."]}}